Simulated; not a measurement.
{"formula": "Bi4MgO8", "space_group": "P1", "property": "dielectric response", "method": {"name": "r²SCAN perturbation theory, at 0 K", "program": "dft", "known_error": "In our tests of r²SCAN on salts of Pb or Bi, without spin–orbit coupling, the static permittivity was typically 17% from the measured one and up to 68% (12 crystals), and no electronic permittivity under 10 was compared with a measurement."}, "notes": ["r²SCAN can greatly overstate the polar distortion of a salt of Pb or Bi, and the frequencies and the static permittivity may then be well off.", "The indices and the reflectance, at normal incidence, hold well below the gap and above the vibrations, and the polarisability is by Clausius and Mossotti's relation. A single permittivity is a mean over directions, and the single index and the reflectance follow from the mean electronic permittivity. The principal indices are listed lowest first, and the birefringence is their spread.", "Tensors have x along a and y in the plane of a and b, and a Born tensor is that of the atom at its site's listed position, with a row for each direction of the field. An element's sites are numbered in the structure's order.", "The listed frequencies are harmonic, at Γ and transverse, with each degenerate set given once. Stability away from Γ wasn't calculated.", "The static permittivity is for a cell that keeps its shape, so it leaves out any part from a piezoelectric strain.", "The remaining notes are on the crystal's structure and ground state.", "The gap in r²SCAN is typically 20 to 30% too narrow, by our tests."], "caution": "Some of these results are doubtful; see the notes after them.", "values": {"static_permittivity": 23.4, "electronic_permittivity": 5.92, "ionic_permittivity": 17.4, "refractive_index": 2.43, "principal_refractive_indices": [2.305, 2.418, 2.57], "birefringence": 0.265, "reflectance_below_the_gap": 0.174, "electronic_polarisability_Å3_per_formula_unit": 30.0, "static_permittivity_tensor": [[20.5, -0.5, -2.5], [-0.5, 22.8, -2.6], [-2.5, -2.6, 26.8]], "electronic_permittivity_tensor": [[5.5, -0.24, -0.25], [-0.24, 5.72, 0], [-0.25, 0, 6.54]], "born_charges_e": [{"site": "Bi1", "mean": 4.98, "tensor": [[5.02, -0.21, 0.19], [0.47, 4.82, -0.06], [-0.55, -0.64, 5.1]]}, {"site": "Bi2", "mean": 4.44, "tensor": [[3.73, -0.54, -0.2], [-1.27, 4.37, -0.05], [0.42, 0.24, 5.24]]}, {"site": "Bi3", "mean": 4.36, "tensor": [[5.08, 0.5, -0.53], [0.46, 4.28, -0.58], [-0.27, -0.78, 3.71]]}, {"site": "Bi4", "mean": 4.11, "tensor": [[3.69, -0.69, 0.23], [-0.66, 3.63, 0.23], [-0.35, 0.42, 5.0]]}, {"site": "Mg", "mean": 2.19, "tensor": [[2.15, -0.09, 0.02], [0.06, 2.24, -0.16], [-0.04, 0.02, 2.18]]}, {"site": "O1", "mean": -2.64, "tensor": [[-2.3, 0.65, -0.07], [0.72, -1.96, -1.11], [0.02, -1.0, -3.66]]}, {"site": "O2", "mean": -2.6, "tensor": [[-3.03, -0.61, -0.12], [-0.65, -2.95, 1.38], [0.34, 1.45, -1.82]]}, {"site": "O3", "mean": -2.55, "tensor": [[-2.74, 0.63, -0.37], [0.74, -1.99, -0.41], [-0.07, -0.62, -2.92]]}, {"site": "O4", "mean": -2.27, "tensor": [[-1.79, 0.08, -0.26], [-0.48, -3.11, 1.04], [-0.1, 0.96, -1.9]]}, {"site": "O5", "mean": -2.43, "tensor": [[-1.48, 0.08, 0.41], [-0.37, -1.76, -1.21], [-0.35, -0.77, -4.04]]}, {"site": "O6", "mean": -2.45, "tensor": [[-2.46, 0.14, 0.34], [0.28, -2.59, 0.42], [0.26, 0.86, -2.29]]}, {"site": "O7", "mean": -2.43, "tensor": [[-3.15, -0.16, -0.39], [0.15, -2.08, 0.69], [-0.7, 0.31, -2.07]]}, {"site": "O8", "mean": -2.72, "tensor": [[-2.72, 0.22, 0.74], [0.55, -2.91, -0.17], [1.38, -0.46, -2.54]]}], "infrared_active_frequencies_cm-1": [59, 71, 79, 89, 101, 108, 121, 127, 134, 152, 167, 185, 201, 210, 216, 231, 253, 269, 300, 315, 319, 327, 333, 365, 386, 406, 415, 436, 453, 480, 517, 524, 533, 561, 577, 608], "permittivity_that_each_adds": [0.78, 0.12, 0.86, 1.23, 0.67, 0.91, 1.15, 0.35, 0.61, 0.43, 0.57, 0.57, 0.84, 0.12, 1.54, 1.26, 0.85, 0.28, 0.03, 0.27, 1.03, 0.05, 0.62, 0.09, 0.66, 0.42, 0.06, 0.04, 0.11, 0.21, 0.17, 0.03, 0.11, 0.3, 0.01, 0.08], "other_optical_frequencies_cm-1": [], "highest_polar_longitudinal_frequency_cm-1": 646}, "structure": {"cell": {"a": 5.727, "b": 6.18, "c": 6.468, "alpha": 107.2, "beta": 89.02, "gamma": 111.44}, "sites": [["Bi", "1a", 0, 0, 0], ["Bi", "1a", 0.2276, 0.4653, 0.6686], ["Bi", "1a", 0.4481, 0.9224, 0.2748], ["Bi", "1a", 0.7854, 0.5751, 0.418], ["Mg", "1a", 0.6563, 0.3473, 0.9085], ["O", "1a", 0.2316, 0.7715, 0.9631], ["O", "1a", 0.1725, 0.678, 0.4337], ["O", "1a", 0.2148, 0.144, 0.3088], ["O", "1a", 0.2825, 0.2472, 0.8786], ["O", "1a", 0.7888, 0.8629, 0.7025], ["O", "1a", 0.7382, 0.7039, 0.0953], ["O", "1a", 0.8313, 0.3641, 0.6438], ["O", "1a", 0.7713, 0.2083, 0.1083]], "relaxed_in": "r²SCAN", "starting_structure": "a calculated one from the Materials Project"}, "ground_state": {"method": "r²SCAN", "program": "dft", "energy_above_hull_meV_per_atom": 101, "magnetic_order": "none"}, "notes_on_the_results": {"notes": ["The k-mesh may be coarse for the vibrations. It wasn't refined further, since a small error in their forces would change the static permittivity by under 4%.", "Of the 17.4 that the ions add to the mean permittivity, 1.54 comes from the vibration at 216 cm⁻¹ (kinetic energy 78% O and 18% Bi). The lowest vibration that adds 0.1 or more is at 59 cm⁻¹ (90% Bi), and adds 0.78. The polar vibrations' mean frequency, weighted by what each adds and taken over inverse squares, is 132 cm⁻¹.", "The lowest optical vibration's kinetic energy is 90% Bi, and the highest one's 95% O.", "The remaining notes are on the crystal's structure and ground state.", "The crystal's relaxation moved far from the starting structure.", "Another structure of this formula, one from the Materials Project in space group P-1, lies 12 meV per atom below the crystal."]}, "run_times": {"this_property": ["r²SCAN DFPT Γ-point phonons, permittivity and Born charges with their ground state (13 atoms, 80 k-points, further k-points of its own for the field's response): 4.3 min on 16 vCPUs (Intel Xeon)."]}}